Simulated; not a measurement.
{"formula": "Ag2Sn3Se8", "space_group": "C2/m", "property": "band gap", "method": {"name": "HSE06, without phonons or spin–orbit coupling, but for the values that name the coupling", "program": "dft", "known_error": "In our tests HSE06 closed several narrow gaps, of up to 0.3 eV, and an optical one of 0.75 eV. A zero can also be false where the real crystal has a lower symmetry."}, "notes": ["The calculation keeps the crystal's symmetry, so it could miss a gap that needs orbitals or charges to order, or atoms to pair."], "values": {"band_gap_eV": 0.0, "band_gap_with_spin_orbit_eV": 0.0}, "structure": {"cell": {"a": 12.834, "b": 7.585, "c": 6.916, "beta": 98.38}, "sites": [["Ag", "4i", 0.2854, 0, 0.9409], ["Sn", "2a", 0, 0, 0], ["Sn", "4h", 0, 0.2525, 0.5], ["Se", "4i", 0.1204, 0, 0.3544], ["Se", "4i", 0.3804, 0, 0.6189], ["Se", "8j", 0.1301, 0.2328, 0.8527]], "relaxed_in": "r²SCAN+rVV10", "starting_structure": "a calculated one from the Alexandria database"}, "ground_state": {"method": "r²SCAN+rVV10", "program": "dft", "energy_above_hull_meV_per_atom": 92, "band_gap_eV": 0.0, "band_gap_with_spin_orbit_eV": 0.0, "magnetic_order": "none"}, "notes_on_the_results": {"notes": ["When HSE06 is made self-consistent with spin–orbit coupling, there is still no gap."]}, "run_times": {"this_property": ["HSE06 single point with band energies (13 atoms, 50 k-points, bands at 10 k-points): 47 s on 16 vCPUs (AMD EPYC).", "HSE06 single point (13 atoms, 50 k-points): 31 s on 16 vCPUs (AMD EPYC).", "r²SCAN+SOC single point with band energies (13 atoms, 84 k-points, with a search for the band edges over many further k-points): 39 s on 16 vCPUs (AMD EPYC).", "HSE06+SOC single point with band energies (13 atoms, 50 k-points, bands at 4 k-points): 8.7 min on 16 vCPUs (AMD EPYC).", "r²SCAN single point (13 atoms, 30 k-points): 13 s on 4 vCPUs (AMD EPYC).", "r²SCAN single point (13 atoms, 288 k-points): 16 s on 16 vCPUs (AMD EPYC).", "r²SCAN single point with band energies (13 atoms, 135 k-points, bands at 220 k-points): 33 s on 16 vCPUs (AMD EPYC).", "Together these used 3.1 vCPU-hours."]}}